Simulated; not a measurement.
{"formula": "KNaTl2O2", "space_group": "Cm", "property": "effective masses", "method": {"name": "r²SCAN without spin–orbit coupling or phonons, as the bare bands' conductivity masses, averaged over each edge's carriers at 300 K", "program": "The DFT code and BoltzTraP2 26.3.1", "known_error": "In our tests against HSE06 with spin–orbit coupling, r²SCAN's mean masses were 8% off for the electrons of 12 semiconductors and 13% off for the holes of nine, which were mostly too light."}, "notes": ["A carrier's mass is the harmonic mean over directions.", "The distance to the next band is the least at one k-point, among the states within 0.1 eV of the edge.", "Spin–orbit coupling on its heavy atoms can change the masses markedly.", "Coordinates of k are in the reciprocal axes of the conventional cell.", "The remaining notes are on the crystal's structure and ground state.", "The gap in r²SCAN is typically 20 to 30% too narrow, by our tests."], "values": {"electron_mass_mₑ": 0.43, "electron_masses_by_direction_mₑ": {"at 17° from a": 0.33, "at 17° from the normal to the ab plane": 0.5, "along b": 0.52}, "electron_density_of_states_mass_mₑ": 0.69, "effective_density_of_conduction_states_at_300_K_per_cm3": 1.4e+19, "conduction_bottom_at": "near k = (0.78, 0, 0.33)", "distance_to_the_next_conduction_band_eV": 1.48, "hole_mass_mₑ": 1.6, "hole_masses_by_direction_mₑ": {"at 27° from the normal to the ab plane": 1.1, "along b": 1.9, "at 5° from [10−1]": 2.4}, "hole_density_of_states_mass_mₑ": 2.6, "effective_density_of_valence_states_at_300_K_per_cm3": 1.1e+20, "valence_top_at": "near k = (0, 0.37, 0)", "distance_to_the_next_valence_band_eV": 0.89}, "structure": {"cell": {"a": 12.785, "b": 3.559, "c": 6.045, "beta": 105.98}, "sites": [["K", "2a", 0, 0, 0], ["Na", "2a", 0.2846, 0, 0.716], ["Tl", "2a", 0.4852, 0, 0.4943], ["Tl", "2a", 0.7558, 0, 0.1867], ["O", "2a", 0.3717, 0, 0.1157], ["O", "2a", 0.8657, 0, 0.5704]], "relaxed_in": "r²SCAN", "starting_structure": "a calculated one from the Open Quantum Materials Database"}, "ground_state": {"method": "r²SCAN", "program": "dft", "energy_above_hull_meV_per_atom": 17, "magnetic_order": "none"}, "run_times": {"this_property": ["r²SCAN single point with band energies, 3 runs (6 atoms, 80 k-points): from 4 s (bands at 2 k-points) to 17 s (bands at 247 k-points) on 4 vCPUs, summing to 38 s.", "r²SCAN single point with band energies, 3 runs (6 atoms, 80 k-points): from 5 s (bands at 320 k-points) to 15 s (bands at 283 k-points) on 16 vCPUs, summing to 28 s.", "BoltzTraP2, band interpolation and Boltzmann transport (6 atoms, 2 bands, 611 irreducible k-points): 8 s on 4 vCPUs (Intel Xeon).", "Together these used 11 vCPU-minutes."]}}